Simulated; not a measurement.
{"material": "amorphous Al₅₅B₄₅ oxynitride with 10% N", "family": "silicate glasses and oxynitrides", "design": {"base": "Al", "second": "B", "second_percent": 45, "third": null, "third_percent": 0, "fourth": null, "fourth_percent": 0, "nitrogen": 10}, "nominal_atomic_percent": {"Al": 22.65, "B": 18.53, "N": 5.88, "O": 52.94}, "method": "One cell of this glass, which learned potentials quenched from the melt and DFT then relaxed. One cell's values scatter about the glass's. Springs kept the hot anions from pairing. So fast a quench leaves more disorder than a real glass has, and the composition may really crystallise or unmix. VASP then calculated the cells in r²SCAN+rVV10 at one k-point, without spin. A cell counts as relaxed if no force is over 0.15 eV/Å. A learned potential proposes how the ions follow a strain or a field, and directions in which it slides are pinned. That can leave one cell's modulus a fifth too high. The moduli are Voigt's averages, an upper bound. Neighbours are counted within 1.32 times the cation's usual distance to its three nearest anions, and their means are over the cations. The mean bond length averages each kind of bond's median. The formation energy is from the elements' crystals and molecules, whose runs had their own cutoff and k-meshes, with no correction. The electrons' responses are plain r²SCAN's. The spectrum is of independent electrons on a finer mesh, with the empty bands raised by HSE06's shift. Tauc's line is fitted where α is 30,000 to 200,000 per cm, and no gap is given where it ends well below the cells' lowest transitions. The index is at 633 nm, from ε∞ in a finite field, with that spectrum's dispersion.", "check_against_measurements": {"summary": "Against measurements on dense films and bulk glasses of oxides and oxynitrides, this method's mean error, and its root-mean-square error in a change, were: density 1% low and 5% (45 cases); Young's modulus 18% low and 21% (29 cases); index 1% high and 3% (34 cases); dielectric constant κ 3% low and 37% (76 cases); Tauc gap 13% low and 23% (31 cases, and 1 with no value). Over amorphous materials of all sorts, they were 1% high and 2% for 50 bond lengths, and 1% high and 13% for 53 coordination numbers. No formation energy or thermal conductivity was compared.", "properties": {"density": {"bar": "met", "least_change_taken_as_resolved": "12%"}, "Young's modulus": {"bar": "missed, with an error in a change of 21% (23% among films), against a bar of 11% and 64% for predicting no change", "least_change_taken_as_resolved": "26%"}, "refractive index": {"bar": "missed, with an error in a change of 4.1% among films, against a bar of 3.5% and 19% for predicting no change", "least_change_taken_as_resolved": "7%"}, "dielectric constant κ": {"bar": "missed, with an error in a change of 37% (45% among films), against a bar of 15% and 90% for predicting no change", "least_change_taken_as_resolved": "57%"}, "Tauc gap": {"bar": "missed, with an error in a change of 23%, against a bar of 9% and 39% for predicting no change", "least_change_taken_as_resolved": "26%"}, "mean bond length": {"bar": "missed, with an error in a change of 2.7% among films, against a bar of 2% and 22% for predicting no change", "least_change_taken_as_resolved": "4%"}, "mean coordination number": {"bar": "missed, with an error in a change of 13% (15% among films), against a bar of 10% and 69% for predicting no change", "least_change_taken_as_resolved": "17%"}}}, "atoms_in_the_cell": {"Al": 23, "B": 19, "N": 6, "O": 54}, "density_g_per_cm3": 2.54, "youngs_modulus_gpa": 80.037, "mean_coordination": 3.905, "mean_bond_length_angstrom": 1.671, "formation_energy_ev_per_atom": -2.702, "static_dielectric_constant": 5.908, "refractive_index": 1.607, "tauc_gap_ev": 6.784, "bulk_modulus_gpa": 43.221, "shear_modulus_gpa": 33.59, "electronic_dielectric_constant": 2.547, "hse06_gap_between_levels_at_gamma_ev": 5.692, "failures": [], "structure_from_the_learned_potential": {"cubic_cell_side_angstrom": 10.48, "positions_angstrom": {"Al": [[6.989, 2.627, 4.113], [0.825, 7.16, 4.782], [1.194, 8.86, 9.858], [5.221, 5.801, 7.804], [4.725, 4.088, 4.574], [3.574, 8.588, 4.853], [3.377, 1.79, 0.566], [6.101, 3.189, 8.478], [9.057, 8.944, 4.822], [4.554, 4.641, 0.36], [9.72, 5.756, 0.596], [9.598, 2.814, 2.275], [2.941, 9.62, 2.228], [5.223, 0.668, 4.071], [8.257, 0.255, 0.3], [8.345, 5.047, 8.243], [9.729, 1.907, 4.759], [6.024, 8.99, 6.877], [2.072, 6.947, 7.269], [1.912, 1.461, 8.228], [6.291, 2.112, 1.1], [2.981, 4.106, 8.635], [8.372, 3.513, 0.146]], "B": [[2.372, 6.78, 2.741], [10.218, 0.564, 8.932], [5.678, 8.137, 9.402], [3.754, 9.542, 10.341], [1.363, 1.418, 2.572], [0.45, 9.912, 3.646], [5.312, 6.664, 5.557], [2.039, 5.771, 0.476], [9.941, 2.726, 7.41], [5.526, 9.965, 0.963], [6.351, 4.557, 2.229], [7.296, 9.104, 2.501], [1.284, 3.48, 6.173], [5.489, 1.566, 6.243], [2.29, 4.771, 4.044], [7.423, 0.288, 5.83], [9.884, 6.63, 6.66], [9.293, 8.279, 1.138], [3.456, 9.936, 7.608]], "N": [[5.975, 0.191, 5.829], [4.108, 0.111, 0.99], [1.396, 0.016, 2.797], [5.264, 2.374, 5.067], [1.596, 5.96, 3.649], [10.428, 2.966, 6.081]], "O": [[2.6, 8.898, 0.446], [8.294, 9.301, 1.438], [9.629, 7.406, 5.537], [5.984, 7.164, 6.658], [3.456, 4.386, 3.449], [7.013, 2.683, 9.852], [5.37, 6.832, 9.26], [0.417, 2.192, 3.274], [0.828, 6.083, 0.025], [4.977, 5.334, 5.792], [0.656, 6.064, 6.549], [6.743, 4.653, 7.7], [2.192, 7.853, 5.698], [1.961, 3.246, 7.405], [10.254, 8.744, 0.361], [3.626, 9.933, 8.984], [6.249, 4.283, 3.59], [7.741, 8.795, 3.7], [8.991, 0.194, 9.233], [4.895, 7.459, 4.588], [4.707, 2.911, 0.891], [5.47, 1.925, 7.527], [9.812, 4.098, 1.174], [8.009, 1.468, 5.444], [8.843, 1.782, 1.011], [6.31, 1.49, 2.869], [0.037, 1.563, 7.988], [5.097, 8.792, 0.074], [9.0, 6.466, 7.615], [1.469, 8.008, 8.432], [2.717, 6.359, 1.492], [9.172, 3.468, 8.213], [2.667, 0.417, 7.068], [6.012, 9.395, 2.209], [0.966, 0.133, 9.358], [8.664, 2.964, 3.724], [8.026, 9.591, 6.179], [6.492, 0.427, 0.41], [8.427, 5.193, 9.976], [3.274, 5.724, 7.746], [2.063, 2.07, 1.642], [2.849, 2.331, 9.438], [4.773, 4.232, 9.036], [6.374, 8.94, 8.58], [0.17, 8.564, 3.759], [2.789, 8.042, 3.108], [7.216, 3.667, 1.596], [4.15, 9.068, 6.761], [3.868, 10.094, 3.879], [2.007, 4.023, 5.183], [9.053, 7.035, 1.551], [10.007, 0.098, 4.501], [5.594, 5.399, 1.521], [2.827, 4.821, 10.326]]}}, "structure_relaxed_by_dft": {"cubic_cell_side_angstrom": 10.507, "positions_angstrom": {"Al": [[7.003, 2.637, 4.122], [0.839, 7.165, 4.814], [1.215, 8.895, 9.88], [5.231, 5.815, 7.83], [4.726, 4.092, 4.598], [3.588, 8.604, 4.855], [3.372, 1.79, 0.563], [6.116, 3.199, 8.513], [9.087, 8.957, 4.836], [4.551, 4.635, 0.36], [9.728, 5.773, 0.589], [9.64, 2.821, 2.288], [2.955, 9.635, 2.233], [5.228, 0.68, 4.097], [8.273, 0.285, 0.288], [8.356, 5.057, 8.262], [9.75, 1.894, 4.762], [6.046, 9.009, 6.891], [2.096, 6.969, 7.292], [1.924, 1.479, 8.241], [6.279, 2.109, 1.115], [2.988, 4.116, 8.657], [8.354, 3.536, 0.202]], "B": [[2.373, 6.799, 2.745], [10.254, 0.578, 8.96], [5.699, 8.163, 9.424], [3.768, 9.576, 10.374], [1.361, 1.406, 2.572], [0.463, 9.928, 3.659], [5.327, 6.674, 5.572], [2.023, 5.779, 0.461], [9.973, 2.737, 7.402], [5.541, 9.995, 0.971], [6.334, 4.568, 2.251], [7.334, 9.142, 2.495], [1.3, 3.476, 6.177], [5.504, 1.574, 6.267], [2.301, 4.779, 4.049], [7.44, 0.283, 5.837], [9.907, 6.651, 6.688], [9.326, 8.319, 1.117], [3.479, 9.964, 7.634]], "N": [[5.991, 0.188, 5.852], [4.125, 0.116, 1.002], [1.406, 0.005, 2.805], [5.274, 2.38, 5.088], [1.61, 5.973, 3.663], [10.481, 2.947, 6.076]], "O": [[2.61, 8.927, 0.452], [8.325, 9.347, 1.417], [9.652, 7.416, 5.553], [6.001, 7.181, 6.673], [3.467, 4.381, 3.452], [7.023, 2.7, 9.895], [5.386, 6.856, 9.277], [0.422, 2.183, 3.286], [0.807, 6.054, 10.498], [4.982, 5.343, 5.814], [0.668, 6.1, 6.572], [6.745, 4.673, 7.736], [2.212, 7.871, 5.716], [1.967, 3.263, 7.43], [10.314, 8.776, 0.367], [3.641, 9.964, 9.012], [6.249, 4.291, 3.615], [7.797, 8.818, 3.684], [9.024, 0.206, 9.259], [4.907, 7.473, 4.603], [4.701, 2.909, 0.896], [5.494, 1.94, 7.551], [9.796, 4.138, 1.223], [8.027, 1.467, 5.451], [8.871, 1.805, 1.016], [6.308, 1.498, 2.884], [0.052, 1.596, 8.032], [5.127, 8.821, 0.075], [9.026, 6.479, 7.648], [1.5, 8.03, 8.46], [2.676, 6.387, 1.482], [9.171, 3.488, 8.153], [2.695, 0.43, 7.091], [6.044, 9.425, 2.214], [0.982, 0.136, 9.374], [8.681, 2.952, 3.725], [8.046, 9.606, 6.183], [6.513, 0.441, 0.417], [8.447, 5.185, 9.997], [3.292, 5.742, 7.77], [2.04, 2.056, 1.618], [2.858, 2.336, 9.46], [4.78, 4.236, 9.069], [6.397, 8.968, 8.595], [0.193, 8.578, 3.794], [2.814, 8.058, 3.116], [7.195, 3.67, 1.616], [4.169, 9.087, 6.787], [3.883, 10.117, 3.895], [2.035, 4.042, 5.204], [9.065, 7.072, 1.52], [10.023, 0.09, 4.502], [5.572, 5.401, 1.532], [2.829, 4.833, 10.348]]}}, "run_times": ["melt and quench on the learned potential PET-MAD-S 1.6 (with VASP's single points, to correct its pressure), 6 runs (102 atoms): 5,255 to 8,296 s each on 4 vCPUs (AMD EPYC).", "r²SCAN+rVV10 relaxation in VASP, 6 runs (102 atoms): 294 to 327 s each on 16 vCPUs (AMD EPYC).", "r²SCAN response to a field in VASP, 4 runs (102 atoms): 407 to 855 s each on 16 vCPUs (AMD EPYC, Intel Xeon).", "r²SCAN+rVV10 force constants in VASP, 4 runs (102 atoms): 487 to 730 s each on 16 vCPUs (AMD EPYC).", "r²SCAN+rVV10 elastic constants in VASP, 6 runs (102 atoms): 530 to 1,111 s each on 16 vCPUs (AMD EPYC, Intel Xeon).", "HSE06 levels in VASP, 4 runs (102 atoms): 68 to 129 s each on 16 vCPUs (AMD EPYC, Intel Xeon).", "r²SCAN optical spectrum in VASP, 4 runs (102 atoms): 299 to 766 s each on 16 vCPUs (AMD EPYC, Intel Xeon)."]}